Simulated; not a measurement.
{"formula": "CsNaSiH6", "space_group": "P312", "property": "band gap", "method": {"name": "HSE06, without phonons or spin–orbit coupling, but for the values that name the coupling", "program": "dft", "known_error": "In our tests on 150 semiconductors to which it gave 1 to 4 eV, HSE06 missed the measured gap by 0.3 eV on average, and was up to about 1 eV too narrow in ionic ones."}, "notes": ["HSE06's band edges were sought on its k-mesh, at points where the ground state's bands lie at or near their edges, and where its own levels pointed to a narrower gap. So a place that symmetry doesn't fix is usually taken from those bands, and is only rough.", "Coordinates of k are in the reciprocal axes of the conventional cell."], "structure": {"cell": {"a": 5.29, "c": 5.981}, "sites": [["Cs", "1a", 0, 0, 0], ["Na", "1d", "1/3", "2/3", 0.5], ["Si", "1f", "2/3", "1/3", 0.5], ["H", "6l", 0.4241, 0.0836, 0.6564]], "relaxed_in": "r²SCAN", "starting_structure": "a calculated one from the Alexandria database"}, "values": {"band_gap_eV": 2.96, "gap_type": "indirect", "valence_top_at": "near k = (0.34, 0.32, 0.12)", "conduction_bottom_at": "Γ", "least_direct_gap_eV": 3.11, "least_direct_gap_at": "near k = (0, 0, 0.02)", "band_gap_with_spin_orbit_eV": 2.96}, "ground_state": {"method": "r²SCAN", "program": "dft", "energy_above_hull_meV_per_atom": 51, "band_gap_eV": 2.37, "magnetic_order": "none"}, "notes_on_the_results": {"notes": ["Spin–orbit coupling doesn't change the gap in r²SCAN on this structure, and so is taken not to change HSE06's."]}, "run_times": {"this_property": ["HSE06 single point with band energies (9 atoms, 81 k-points, bands at 6 k-points): 15 s on 16 vCPUs (Intel Xeon).", "r²SCAN+SOC single point with band energies (9 atoms, 81 k-points, with a search for the band edges over many further k-points): 12 s on 16 vCPUs (Intel Xeon).", "Together these used 7.2 vCPU-minutes.", "Of these, the runs added for a study of the band edges with spin–orbit coupling (methods run: r²SCAN+SOC) used 3.2 vCPU-minutes.", "A calculation may also rest on runs that weren't added for it."]}}